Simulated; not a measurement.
{"formula": "CuWO4", "space_group": "P-1", "property": "magnetic ground state among collinear orders", "method": {"name": "r²SCAN+U (U = 3 eV on Cu and 3 eV on W)", "program": "dft", "known_error": "It can choose the wrong order, or give one to a crystal that really has none, and on three antiferromagnets of divalent Cu in our tests, r²SCAN with a U made the strongest coupling 1.3 to 1.9 times the measured one. Its competing phases and elements may have used any of our builds. Put on one zero, their energies agreed within 0.13 meV per atom in nine of ten, but about one magnetic run in fifty ended in another state."}, "notes": ["The moments are spins alone, and a site's is that within a sphere whose radius is about 0.4 of its atom's shortest bond.", "A label such as O1 counts that element's sites, in the structure's order.", "The values with spin–orbit coupling rest on a further run, with no atom moved and the spins started along c. All the others leave it out.", "A crystal with this formula and space group has been made, but this one began from another, predicted structure, and needn't have the same arrangement of atoms.", "In our tests on ten oxides and oxychlorides of divalent Cu, the gap in r²SCAN with a U missed measured ones by 0.4 eV on average, and was from 1.0 too narrow to 0.4 too wide."], "caution": "Some of these results are doubtful; see the notes after them.", "values": {"magnetic_order": "antiferromagnetic", "kind_of_order_is_decided_in_this_method": true, "net_moment_μB_per_formula_unit": 0.0, "site_moments_μB": {"Cu": [0.72, -0.72], "O1": [0.07, -0.07], "O3": [0.04, -0.04]}, "with_spin_orbit": {"sizes_of_spin_moments_μB": {"Cu": 0.72}}, "without_it_on_the_same_k_points": {"sizes_of_spin_moments_μB": {"Cu": 0.72}}, "list_of_orders": [{"order": "spins opposed in none of the Cu–Cu pairs at 2.91 Å, all at 4.88 Å and none at 4.91 Å", "energy_meV_per_magnetic_atom": -0.8}, {"order": "spins opposed in none of the Cu–Cu pairs at 2.91 Å, all at 4.88 Å and all at 4.91 Å", "energy_meV_per_magnetic_atom": -0.6}, {"order": "spins opposed in all of the Cu–Cu pairs at 2.91 Å, none at 4.88 Å and none at 4.91 Å", "energy_meV_per_magnetic_atom": -0.4}, {"order": "spins opposed in all of the Cu–Cu pairs at 2.91 Å, all at 4.88 Å and all at 4.91 Å", "energy_meV_per_magnetic_atom": -0.4}, {"order": "the ground state's order (spins opposed in all of the Cu–Cu pairs at 2.91 Å, all at 4.88 Å and none at 4.91 Å)", "energy_meV_per_magnetic_atom": -0.2}, {"order": "parallel spins", "energy_meV_per_magnetic_atom": 0}]}, "structure": {"cell": {"a": 4.916, "b": 5.897, "c": 6.545, "alpha": 74.11, "beta": 91.92, "gamma": 71.17}, "sites": [["Cu", "2i", 0.1528, 0.2911, 0.1913], ["W", "2i", 0.3284, 0.3461, 0.6413], ["O", "2i", 0.0508, 0.2834, 0.4802], ["O", "2i", 0.1548, 0.3784, 0.8837], ["O", "2i", 0.4149, 0.956, 0.2553], ["O", "2i", 0.4509, 0.447, 0.344]], "relaxed_in": "r²SCAN+U (U = 3 eV on Cu and 3 eV on W)", "starting_structure": "a calculated one from the Alexandria database"}, "ground_state": {"method": "r²SCAN+U", "program": "dft", "energy_above_hull_meV_per_atom": 45}, "notes_on_the_results": {"notes": ["By their coarse meshes of k-points, the list's energies can be several meV off.", "The crystal lies 45 meV per atom above another structure of this formula, a measured one (COD 2101692) in space group P-1 too but with its atoms arranged differently.", "Spins are opposed in all of the Cu–Cu pairs at 2.93 Å. The spins form alternating (001) layers, 2.4 to 3.9 Å apart.", "This is the lowest state found from 17 collinear starts. The list's distances and energies, per Cu, are from rougher runs with fewer k-points, on the structure relaxed from parallel spins. With the two compared states relaxed and with the full k-points, this state lies 1.0 meV per Cu below parallel spins. The order that is lowest in the list has no final run to set against this one, so the pattern of the opposed spins is in doubt. The list leaves out further states, from −0.1 up.", "The electrons with a U may settle in several states, and this is the lowest that a search found in this cell."]}}